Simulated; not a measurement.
{"formula": "C8H20AuF6N4P", "space_group": "C2/m", "property": "electric field gradients and quadrupole couplings", "method": {"name": "r²SCAN+rVV10", "program": "dft", "known_error": "These runs use's own PAW data, which differ from the ground state's."}, "notes": ["The gradients are for atoms at rest. Vzz is the tensor's principal value of largest size. A coupling is the size of eQVzz/h, for the isotope's tabulated quadrupole moment Q (Stone, IAEA, INDC(NDS)-0833, 2021). A site's number counts its element's sites in the structure's order.", "Spin–orbit coupling is left out, which can move the gradients at and beside Au. In our tests it moved some heavy elements' by next to nothing, and Bi's in Bi₂Se₃ by over half.", "Our tests had no ²H, and no ¹⁴N in a molecule. Where water or a CH₃, NH₃ or NH₄ group turns, a measured coupling is an average, and can be far smaller.", "The remaining notes are on the crystal's structure and ground state.", "In a crystal of molecules, the gap in r²SCAN+rVV10 was typically 35 to 45% narrower than by G₀W₀ in our tests."], "caution": "Some of these results are doubtful; see the notes after them.", "values": {"sites": {"N1": {"Vzz_1e21_V_per_m2": -7.11, "asymmetry": 0.2, "isotope": "14N", "quadrupole_coupling_size_MHz": 3.51, "highest_NQR_line_MHz": 2.81}, "N2": {"Vzz_1e21_V_per_m2": -7.91, "asymmetry": 0.13, "isotope": "14N", "quadrupole_coupling_size_MHz": 3.91, "highest_NQR_line_MHz": 3.06}, "H1": {"Vzz_1e21_V_per_m2": 2.64, "asymmetry": 0.08, "isotope": "2H", "quadrupole_coupling_size_MHz": 0.182, "highest_NQR_line_MHz": 0.14}, "H2": {"Vzz_1e21_V_per_m2": 2.67, "asymmetry": 0.09, "isotope": "2H", "quadrupole_coupling_size_MHz": 0.185, "highest_NQR_line_MHz": 0.143}, "H3": {"Vzz_1e21_V_per_m2": 3.35, "asymmetry": 0.21, "isotope": "2H", "quadrupole_coupling_size_MHz": 0.232, "highest_NQR_line_MHz": 0.186}, "H4": {"Vzz_1e21_V_per_m2": 2.63, "asymmetry": 0.1, "isotope": "2H", "quadrupole_coupling_size_MHz": 0.182, "highest_NQR_line_MHz": 0.14}, "H5": {"Vzz_1e21_V_per_m2": 2.62, "asymmetry": 0.08, "isotope": "2H", "quadrupole_coupling_size_MHz": 0.181, "highest_NQR_line_MHz": 0.139}, "H6": {"Vzz_1e21_V_per_m2": 2.55, "asymmetry": 0.07, "isotope": "2H", "quadrupole_coupling_size_MHz": 0.176, "highest_NQR_line_MHz": 0.135}, "H7": {"Vzz_1e21_V_per_m2": 2.62, "asymmetry": 0.08, "isotope": "2H", "quadrupole_coupling_size_MHz": 0.181, "highest_NQR_line_MHz": 0.14}, "Au": {"Vzz_1e21_V_per_m2": -100, "asymmetry": 0.09, "Vzz_axis": "towards a neighbouring C", "isotope": "197Au", "quadrupole_coupling_size_MHz": 1327, "highest_NQR_line_MHz": 665}, "C1": {"Vzz_1e21_V_per_m2": 3.45, "asymmetry": 0.04}, "C2": {"Vzz_1e21_V_per_m2": 4.3, "asymmetry": 0.95}, "C3": {"Vzz_1e21_V_per_m2": 3.44, "asymmetry": 0.09}, "C4": {"Vzz_1e21_V_per_m2": 3.05, "asymmetry": 0.15}, "P": {"Vzz_1e21_V_per_m2": -0.28, "asymmetry": 0.34}, "F1": {"Vzz_1e21_V_per_m2": 18.9, "asymmetry": 0.01}, "F2": {"Vzz_1e21_V_per_m2": 18.5, "asymmetry": 0.05}}}, "structure": {"cell": {"a": 12.133, "b": 6.965, "c": 8.543, "beta": 98.71}, "sites": [["N", "4i", 0.2128, 0, 0.2189], ["N", "4i", 0.2412, 0, 0.9623], ["H", "4i", 0.1139, 0, 0.768], ["H", "4i", 0.2039, 0, 0.4584], ["H", "4i", 0.2963, 0, 0.253], ["H", "4i", 0.4021, 0, 0.9077], ["H", "8j", 0.0942, 0.1279, 0.3433], ["H", "8j", 0.1118, 0.3722, 0.9169], ["H", "8j", 0.2364, 0.1272, 0.7392], ["Au", "2a", 0, 0, 0], ["C", "4i", 0.1464, 0, 0.3473], ["C", "4i", 0.1694, 0, 0.0662], ["C", "4i", 0.2046, 0, 0.792], ["C", "4i", 0.3616, 0, 0.0127], ["P", "2d", 0, 0.5, 0.5], ["F", "4i", 0.4166, 0, 0.6306], ["F", "8j", 0.075, 0.3358, 0.5993]], "relaxed_in": "r²SCAN+rVV10", "starting_structure": "a measured one from the Crystallography Open Database"}, "ground_state": {"method": "r²SCAN+rVV10", "program": "dft", "energy_above_hull_meV_per_atom": 154, "magnetic_order": "none"}, "notes_on_the_results": {"notes": ["By Löwdin's projections in the DFT code, Au's d orbitals hold 9.56 electrons, and dxy + dx²−y² − (dxz + dyz)/2 − dz² is +0.35, with z along the axis of Vzz. These counts move charge from anions to cations, so they compare only between sites with like neighbours, and to about 0.03 electron. A positive imbalance makes Vzz more positive, but uneven p orbitals, which aren't counted, often outweigh it.", "The gradient at Au is less sure than the known error says. Those of linear gold(I) were 11 to 38% too small, and those of square-planar gold(III) up to 1.9 mm/s off, most of all where the measured one is near zero.", "Where the asymmetry is near 1, Vzz's sign and axis say little.", "The remaining notes are on the crystal's structure and ground state.", "Its volume ends 5% smaller than in the measured structure from which it began. The calculation leaves out thermal and zero-point expansion."]}, "run_times": {"this_property": ["r²SCAN+rVV10 single point with electric field gradients (40 atoms, 120 k-points): 29 s on 4 vCPUs (Intel Xeon).", "r²SCAN+rVV10 single point (40 atoms, 120 k-points): 17 s on 16 vCPUs (AMD EPYC).", "Together these used 6.5 vCPU-minutes."]}}